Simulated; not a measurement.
{"reaction": "Ti(tBu)(NMe2)3 → TiH(NMe2)3 + Me2C=CH2", "what": "β-Hydride elimination from tBu in (tert-butyl)tris(dimethylamido)titanium, in the gas", "ligands": {"tBu": "tert-butyl", "NMe2": "dimethylamido"}, "about": "Each species is calculated as one uncharged molecule in vacuum, in its lowest form found, whatever its form in a real solid, liquid or vapour. Molecules are chosen to fill series, and some have never been made.", "series": ["β-Hydride elimination from tBu in M(tBu)(NMe2)3, in the gas", "β-Hydride elimination from X in Ti(NMe2)3X, in the gas", "β-Hydride elimination from tBu in Ti(tBu)Z3, in the gas"], "method": {"program": "The DFT code, in Gaussian basis sets, with all electrons and scalar relativity (X2C).", "structures": "Shapes, conformers and spins were searched with the learned potential OrbMol-v2. The lowest few of each spin were then relaxed in PBE0-D3(BJ), which also gave the harmonic vibrations. That used x2c-TZVPPall on C and H, and the energies' basis on other atoms.", "energies": "Single points on those structures, each with a search for lower electronic states, in x2c-TZVPPall (quadruple zeta from K on) with added diffuse functions, and with no counterpoise correction. Open shells are unrestricted, and so is a singlet where that lowers it. Each species has the spin that is lowest in ωB97M-V, which is the main method. ωB97M(2) is a double hybrid.", "CCSD(T)": "On restricted Hartree–Fock orbitals, in x2c-TZVPPall, plus MP2's change on going to x2c-QZVPPall with added diffuse functions. Hf to Hg instead have cc-pwCVTZ-PP and cc-pwCVQZ-PP, with core potentials. The valence is correlated, with any shells just under it, and the rest is frozen. It isn't extrapolated to a complete basis.", "thermal_terms": "An ideal gas at 1 bar, of rigid rotors with PBE0-D3(BJ)'s unscaled harmonic vibrations. The entropy of modes under about 100 cm⁻¹ is damped by Grimme's formula. Only one conformer counts, so entropies and free energies of floppy molecules are rough. All the methods share these terms, and the spin–orbit shift.", "charges_and_bond_orders": "Intrinsic charges and spin populations come from the DFT code's own form of intrinsic atomic orbitals, and bond orders are Wiberg–Mayer indices in similar orbitals.", "spin_orbit_coupling": "Only degenerate radicals' first-order lowering is counted, from their PBE0 orbitals, or for a free atom from the DFT code's built-in PBE atom."}, "check_against_measurements": "This kind of step is unchecked, as the check had no such case. On 16 measured enthalpies of reductive elimination (of H2, CH4, SiH4 or a halogen, mostly from groups 13 and 14), ωB97M-V is off by a mean of 11 kJ/mol (3.7%), and passes the marks that were set beforehand.", "check_of_the_search": "Of 139 random reactions that were searched again, with 2.5 times the effort and other random starts, 0 of 263 species and 2 of 32 saddles came out over 4 kJ/mol lower. The largest fall in a barrier was 41 kJ/mol (13%). The reaction enthalpies moved by a mean of 0.1 kJ/mol (0.04%). That leaves out 1 whose repeat hadn't ended.", "products_less_reactants": {"enthalpy_at_298_K_kJ_per_mol": {"ωB97M-V": 89.2, "PBE0-D3(BJ)": 101.5, "r²SCAN-D4": 93.3, "ωB97M(2)": 93.1, "CCSD(T)": 95.7}, "agreement": "The 5 values agree on its sign. They span 12 kJ/mol, or 14% of ωB97M-V's.", "its_parts_kJ_per_mol": {"ωB97M-V electronic energy": 104.5, "spin–orbit shift": 0.0, "PBE0-D3(BJ) zero-point energy": -15.5, "heating to 298 K": 0.2}, "PBE0-D3(BJ)_entropy_at_298_K_J_per_mol_K": 181, "ωB97M-V_Gibbs_energy_at_1_bar_kJ_per_mol": {"298 K": 35, "500 K": -3, "700 K": -40}, "D3(BJ)_dispersion's_part_of_PBE0's_value_kJ_per_mol": 30.9}, "barrier": {"path": "One step, in the reactant's spin, in which a hydrogen moves from the ligand's β carbon to the centre, through a four-membered ring. No other mechanism was searched, and one may be faster.", "search": "It's the lowest found in 40 tries with the learned potential OrbMol-v2, refined in PBE0-D3(BJ). It was followed downhill to both sides in PBE0-D3(BJ) too.", "check_against_measurements": "This reaction counts as unchecked, as the check had too few cases like it. A check on 9 measured activation energies (of β-hydride elimination from alkyls of B, Al and Ga, and of the decay of SiH4, Si2H6 and GeH4) missed its marks, as only 5 gave a saddle in PBE0. With ωB97M-V added for such saddles, 9 of the same cases give one, and ωB97M-V is off by a mean of 10 kJ/mol (6.3%), and most on Si2H6, whose saddle lies under its products. Its changes between like molecules are 83% off, and too few are clear for a verdict.", "from_the_separate_reactants_to_the_saddle_without_tunnelling": {"enthalpy_at_298_K_kJ_per_mol": {"ωB97M-V": 153.5, "PBE0-D3(BJ)": 150.9, "r²SCAN-D4": 143.7, "ωB97M(2)": 153.1, "CCSD(T)": 153.1}, "agreement": "The 5 values agree on its sign. They span 10 kJ/mol, or 6% of ωB97M-V's.", "its_parts_kJ_per_mol": {"ωB97M-V electronic energy": 165.8, "spin–orbit shift": 0.0, "PBE0-D3(BJ) zero-point energy": -10.4, "heating to 298 K": -1.9}, "PBE0-D3(BJ)_entropy_at_298_K_J_per_mol_K": -4, "ωB97M-V_Gibbs_energy_at_1_bar_kJ_per_mol": {"298 K": 155, "500 K": 156, "700 K": 157}, "D3(BJ)_dispersion's_part_of_PBE0's_value_kJ_per_mol": -1.2}, "saddle_in_PBE0-D3(BJ)": {"imaginary_wavenumber_cm⁻¹": 222, "breaking": [{"bond": "C–H", "length_Å": 1.818, "order": 0.22}, {"bond": "Ti–C", "length_Å": 2.524, "order": 0.28}], "forming": [{"bond": "Ti–H", "length_Å": 1.712, "order": 0.61}], "moving_hydrogen's_intrinsic_charge_e": -0.19, "centre's_intrinsic_charge_e": 1.22, "atoms_Å": "Ti 0.000 0.000 0.000; C -2.711 -0.415 1.480; C -1.357 -0.846 1.953; C -0.446 0.036 2.460; C -1.189 -2.320 2.164; H -3.468 -0.759 2.194; H -2.974 -0.871 0.520; H -2.794 0.666 1.387; H -0.685 1.091 2.534; H 0.952 0.411 1.362; H 0.354 -0.305 3.103; H -1.772 -2.637 3.037; H -0.148 -2.592 2.343; H -1.547 -2.892 1.307; C -2.317 1.537 -1.218; N -1.018 1.504 -0.605; C -0.405 2.811 -0.616; H -3.006 2.205 -0.679; H -2.262 1.901 -2.255; H -2.779 0.549 -1.240; H -0.998 3.535 -0.038; H 0.595 2.771 -0.182; H -0.317 3.206 -1.638; C 1.803 0.338 -2.149; N 1.750 0.374 -0.705; C 3.020 0.769 -0.168; H 2.547 -0.389 -2.509; H 2.077 1.318 -2.569; H 0.838 0.057 -2.576; H 2.994 0.764 0.921; H 3.309 1.781 -0.497; H 3.827 0.095 -0.497; C 0.658 -2.766 -0.597; N -0.309 -1.722 -0.802; C -1.377 -2.129 -1.666; H 1.087 -3.105 -1.552; H 0.226 -3.649 -0.103; H 1.484 -2.409 0.024; H -2.053 -1.298 -1.881; H -0.998 -2.498 -2.631; H -1.981 -2.942 -1.231"}}, "rates": {"method": "Transition-state theory for this one path, with no tunnelling or recrossing. It's capped where the step or its reverse would outrun the collisions of hard spheres 5 Å across. It's the forward rate alone, in the high-pressure limit, so a small molecule at a reactor's pressure can be far slower, and a surface far faster. The rates aren't checked against measurements, and an error of 10 kJ/mol changes one 8-fold at 300 °C. The methods share their entropies, whose error can be tenfold too, and isn't in the spread.", "200 °C": {"log10_of_the_rate_per_s": {"ωB97M-V": -4.2, "PBE0-D3(BJ)": -3.9, "r²SCAN-D4": -3.1, "ωB97M(2)": -4.1, "CCSD(T)": -4.1}, "spread_across_methods_in_powers_of_ten": 1.1, "in_ωB97M-V": {"set_by": "the saddle", "ΔH_kJ_per_mol": 153, "log10_of_the_prefactor_of_exp(−ΔH/RT)_per_s": 12.7}}, "300 °C": {"log10_of_the_rate_per_s": {"ωB97M-V": -1.1, "PBE0-D3(BJ)": -0.9, "r²SCAN-D4": -0.2, "ωB97M(2)": -1.1, "CCSD(T)": -1.1}, "spread_across_methods_in_powers_of_ten": 0.9, "in_ωB97M-V": {"set_by": "the saddle", "ΔH_kJ_per_mol": 152, "log10_of_the_prefactor_of_exp(−ΔH/RT)_per_s": 12.7}}, "400 °C": {"log10_of_the_rate_per_s": {"ωB97M-V": 1.0, "PBE0-D3(BJ)": 1.2, "r²SCAN-D4": 1.8, "ωB97M(2)": 1.0, "CCSD(T)": 1.0}, "spread_across_methods_in_powers_of_ten": 0.8, "in_ωB97M-V": {"set_by": "the saddle", "ΔH_kJ_per_mol": 152, "log10_of_the_prefactor_of_exp(−ΔH/RT)_per_s": 12.8}}}, "species": [{"species": "Ti(tBu)(NMe2)3", "name": "(tert-butyl)tris(dimethylamido)titanium", "formula": "C10H27N3Ti", "spin": "singlet", "starts_relaxed": {"by the learned potential": 32, "by DFT, until clearly higher": 2}, "in_PBE0-D3(BJ)": {"bonds_to_the_centre": [{"ligand": "tBu", "count": 1, "distances_Å": {"Ti–C": 2.153}, "bond_order": 0.69, "relaxed_force_constant_N_per_m": 159, "ligand's_intrinsic_charge_e": -0.41}, {"ligand": "NMe2", "count": 3, "distances_Å": {"Ti–N": 1.89}, "bond_order": 1.0, "relaxed_force_constant_N_per_m": 309, "ligand's_intrinsic_charge_e": -0.3}], "angles_degrees": {"C–Ti–N": [108], "N–Ti–N": [111]}, "centre's_charge_e": {"intrinsic": 1.31, "Bader": 2.05}, "dipole_moment_D": 1.6, "highest_filled_level_eV": -5.75, "orbital_gap_eV": 5.29, "zero_point_energy_kJ_per_mol": 958.3, "entropy_at_298_K_J_per_mol_K": 622, "strongest_harmonic_infrared_bands_[cm⁻¹,km/mol]": [[610, 161], [989, 359], [1297, 163], [2971, 985], [3008, 262]], "atoms_Å": "Ti 0.000 0.000 0.000; C -1.920 -1.165 2.038; C -0.549 -0.499 2.021; C -0.601 0.763 2.873; C 0.475 -1.458 2.618; H -2.213 -1.417 3.070; H -1.937 -2.094 1.463; H -2.706 -0.517 1.641; H -0.874 0.516 3.912; H -1.341 1.480 2.508; H 0.363 1.278 2.920; H 0.197 -1.725 3.650; H 1.476 -1.023 2.657; H 0.544 -2.397 2.062; C -2.142 1.842 -0.301; N -0.712 1.705 -0.401; C -0.052 2.937 -0.732; H -2.433 2.550 0.489; H -2.580 2.200 -1.243; H -2.613 0.883 -0.067; H -0.233 3.711 0.029; H 1.024 2.786 -0.816; H -0.410 3.337 -1.691; C 2.785 -0.793 -0.882; N 1.887 0.020 -0.111; C 2.571 0.942 0.758; H 3.435 -1.404 -0.238; H 3.441 -0.177 -1.513; H 2.229 -1.464 -1.538; H 1.859 1.558 1.316; H 3.220 1.626 0.192; H 3.201 0.423 1.495; C -0.305 -2.672 -0.916; N -0.724 -1.314 -1.150; C -1.696 -1.202 -2.202; H 0.140 -3.119 -1.816; H -1.144 -3.313 -0.608; H 0.448 -2.720 -0.123; H -1.972 -0.159 -2.359; H -1.304 -1.591 -3.152; H -2.610 -1.768 -1.972"}}, {"species": "TiH(NMe2)3", "name": "tris(dimethylamido)hydridotitanium", "formula": "C6H19N3Ti", "spin": "singlet", "starts_relaxed": {"by the learned potential": 32, "by DFT, until clearly higher": 1}, "in_PBE0-D3(BJ)": {"bonds_to_the_centre": [{"ligand": "H", "count": 1, "distances_Å": {"Ti–H": 1.736}, "bond_order": 0.77, "relaxed_force_constant_N_per_m": 151, "ligand's_intrinsic_charge_e": -0.39}, {"ligand": "NMe2", "count": 3, "distances_Å": {"Ti–N": 1.88}, "bond_order": 1.03, "relaxed_force_constant_N_per_m": 323, "ligand's_intrinsic_charge_e": -0.28}], "angles_degrees": {"H–Ti–N": [107], "N–Ti–N": [112]}, "centre's_charge_e": {"intrinsic": 1.22, "Bader": 2.03}, "dipole_moment_D": 1.99, "highest_filled_level_eV": -6.28, "orbital_gap_eV": 5.75, "zero_point_energy_kJ_per_mol": 659.5, "entropy_at_298_K_J_per_mol_K": 513, "strongest_harmonic_infrared_bands_[cm⁻¹,km/mol]": [[640, 269], [985, 409], [1647, 376], [2977, 563], [3018, 201]], "atoms_Å": "Ti 0.000 0.000 0.000; H -0.969 1.381 0.409; C 2.142 0.970 1.492; N 1.290 -0.187 1.354; C 1.583 -1.230 2.295; H 3.198 0.719 1.324; H 1.864 1.745 0.768; H 2.057 1.420 2.490; H 0.915 -2.079 2.145; H 1.470 -0.883 3.332; H 2.615 -1.591 2.184; C 2.153 0.474 -2.105; N 0.792 0.356 -1.667; C -0.174 0.581 -2.716; H 2.838 0.292 -1.276; H 2.363 1.473 -2.511; H 2.384 -0.253 -2.896; H -1.195 0.501 -2.327; H -0.074 1.583 -3.151; H -0.069 -0.152 -3.529; C -1.833 -1.741 1.169; N -1.149 -1.486 -0.077; C -1.508 -2.400 -1.125; H -1.544 -1.004 1.927; H -2.922 -1.672 1.055; H -1.597 -2.738 1.566; H -0.964 -2.164 -2.040; H -1.269 -3.437 -0.850; H -2.584 -2.361 -1.345"}}, {"species": "Me2C=CH2", "name": "isobutene", "formula": "C4H8", "smiles": "C=C(C)C", "spin": "singlet"}], "run_times": ["search over shapes, conformers and spins, with the learned potential OrbMol-v2, 3 runs (12 to 41 atoms): 18 to 525 s each on 4 vCPUs (AMD EPYC, Intel Xeon).", "PBE0-D3(BJ) relaxations and vibrations, in the DFT code, 2 runs (29 to 41 atoms): 170 to 939 s each on 16 vCPUs (AMD EPYC).", "single points in four functionals, with PBE0's charges and bond orders, in the DFT code, 3 runs (29 to 41 atoms): 100 to 469 s each on 16 vCPUs (AMD EPYC).", "PBE0-D3(BJ) relaxations and vibrations, in the DFT code (12 atoms): 16 s on 4 vCPUs (AMD EPYC).", "single points in four functionals, with PBE0's charges and bond orders, in the DFT code (12 atoms): 53 s on 4 vCPUs (AMD EPYC).", "CCSD(T) in a triple-zeta basis, and MP2 in a quadruple-zeta one, in the DFT code, 3 runs (29 to 41 atoms): 39 to 161 s each on one H200.", "CCSD(T) in a triple-zeta basis, and MP2 in a quadruple-zeta one, in the DFT code (12 atoms): 16 s on 8 vCPUs (AMD EPYC).", "search for the saddle point, with the learned potential OrbMol-v2 (41 atoms): 2,785 s on 4 vCPUs (AMD EPYC).", "PBE0-D3(BJ) saddle search and vibrations, in the DFT code (41 atoms): 1,986 s on 16 vCPUs (AMD EPYC)."]}